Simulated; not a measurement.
{"subject": "Segregation of Ti in place of Sc to the coincidence interface of Al3Sc(111) with N-terminated TiN(111)", "series": ["Guests in place of Sc at the coincidence interface of Al3Sc(111) with N-terminated TiN(111), in which the guest changes", "Ti in place of Sc at the interfaces of Al3Sc (L12), in which the other material or the faces that meet changes"], "method": "Plane-wave PAW r²SCAN, at a cutoff of 510 eV, with no spin–orbit coupling, zero-point energy or entropy. The periodic cell has 156 sites and one guest for every 0.87 nm² of the interface, 10.0 Å from its images. Its size is fixed, and its second interface, whose atoms are held, is 13.0 Å away across the Al3Sc. The learned potential PET-MAD proposed forms at the interface from 24 starts. r²SCAN relaxed 2 of those forms, mostly the likeliest to be lowest. The perfect crystal, in a cell of 108 sites, was searched likewise. Throughout, the perfect crystal included, the guest replaces one Sc atom. It may prefer another sort of site, which isn't compared here. A guest beside a vacancy wasn't tried, and a large one may lie lower there. Nor was it tried on the sites of the TiN or inside that, where it may lie lower. Relaxations ran to 0.015 eV/Å, looser than the program's default, on 4 k-points with a Gaussian smearing of 0.25 eV. Each energy is a single point on 27 k-points, at a smearing of 0.15 eV, with a search for lower electronic states, extrapolated to no smearing. In those the program solves a few k-points and interpolates to the rest, which isn't its default, and the search's trials take a coarser mesh. The other cells' meshes are about as dense. The other methods are such single points on r²SCAN's lowest structures, scaled to their own volume of Al3Sc: PBEsol (480 eV, lengths × 0.9961) and RPBE (480 eV, lengths × 1.0128). Neighbours are an element's atoms up to 1.25 times as far as its nearest. A Bader charge is left out where the program warned that the basins are ill-defined. A segregation energy is a form's energy less that of the guest's lowest form in the perfect crystal, so a negative one means that the interface binds it. Whether the guest would dissolve or precipitate isn't tested.", "known_errors": "In our tests on 6 cases at interfaces, twice the area moved the lowest segregation energy by 0.04 eV on average (8% of the mean size, and at most 0.11 eV), and the change in the work of separation by 0.07 eV on average (8% of the mean size, and at most 0.18 eV). Harder searches on other potentials found a form over 0.05 eV lower, in the bulk or at the interface, in none of 20 random cases, and on the faces in 4 of 20. None of those tests had a compound wire or SiO2. ", "lab_check": "Too few measurements could be compared to pass or fail our segregation energies at interfaces. Against the only one, a loosely measured enthalpy at Al's interface with Al₂O₃, r²SCAN bound the guest too weakly, by 57% of the measured size.", "clean_interface": {"method": "r²SCAN", "surface_cells_of_wire_and_partner": [1, 4], "angle_between_their_shortest_lattice_vectors_deg": 0.0, "wire_strain_percent": 0, "partner_principal_strains_percent": [-3.4, -3.4], "wire_thickness_A": 13.0, "partner_thickness_A": 8.8, "wire_atoms_in_a_full_layer": 12, "wire_atoms_added_at_the_interface": 0, "wires_outer_layers": [{"atoms": 12, "spacing_from_the_partners_first_layer_A": 1.15}], "pairs_across_the_interface": {"Al-N": {"shortest_A": 1.98, "within_2.3_A": {"pairs_per_nm2": 31.1, "mean_A": 1.98}}, "Al-Ti": {"shortest_A": 2.95, "within_3.37_A": {"pairs_per_nm2": 31.1, "mean_A": 2.96}}, "Sc-N": {"shortest_A": 2.16, "within_2.89_A": {"pairs_per_nm2": 10.4, "mean_A": 2.16}}, "Sc-Ti": {"shortest_A": 3.1, "within_3.96_A": {"pairs_per_nm2": 10.4, "mean_A": 3.1}}}, "work_of_separation_J_m2": 4.72, "work_of_parting_one_layer_within_the_wire_J_m2": 2.67, "found_by": "learned potentials' searches over translations and the number of the wire's formula units, with the lowest forms relaxed in r²SCAN. The orientation and termination were chosen, and the interface was kept sharp."}, "in_the_perfect_crystal": [{"form": "in place of Sc", "r²SCAN": {"site_without_the_guest": {"neighbours": "12 Al at a mean 2.89 Å", "Voronoi_volume_A3": 17.1}, "guest_to_neighbours_A": {"Al": [2.85, 2.85, 2.85, 2.85, 2.85, 2.85, 2.85, 2.85, 2.85, 2.85, 2.85, 2.85]}, "guest_Voronoi_volume_A3": 16.4, "largest_move_of_the_host_A": 0.04, "guest_Bader_charge_e": 0.95}}], "at_the_interface": [{"form": "in place of Sc, 0.7 Å from the plane (the tightest site)", "such_places_per_nm2": 3.46, "r²SCAN": {"site_without_the_guest": {"neighbours": "3 N at a mean 2.16 Å and 9 Al at a mean 2.88 Å", "Voronoi_volume_A3": 13.5}, "guest_to_neighbours_A": {"N": [2.14, 2.14, 2.14], "Al": [2.75, 2.75, 2.75, 2.86, 2.86, 2.86, 2.86, 2.86, 2.86]}, "guest_Voronoi_volume_A3": 12.8, "largest_move_of_the_host_A": 0.08, "segregation_energy_eV": -0.02}}, {"form": "in place of Sc, 3.0 Å from the plane (the roomiest site)", "such_places_per_nm2": 3.46, "r²SCAN": {"site_without_the_guest": {"neighbours": "12 Al at a mean 2.91 Å and 6 N at a mean 4.36 Å", "Voronoi_volume_A3": 17.3}, "guest_to_neighbours_A": {"Al": [2.85, 2.85, 2.85, 2.85, 2.85, 2.85, 2.86, 2.86, 2.86, 2.91, 2.91, 2.91], "N": [3.91, 3.91, 3.91, 4.79, 4.79, 4.8]}, "guest_Voronoi_volume_A3": 16.7, "largest_move_of_the_host_A": 0.05, "guest_Bader_charge_e": 0.83, "segregation_energy_eV": 0.0}}], "lowest_form": {"segregation_energy_eV": {"r²SCAN": -0.02, "PBEsol": -0.07, "RPBE": -0.02}, "agreement": "In PBEsol the interface binds the guest. In r²SCAN and RPBE the value is within 0.05 eV of zero. They span 0.05 eV, or 71% of the largest."}, "cohesion": {"method": "The cell is parted between its two materials by 13 Å of vacuum, with a dipole correction, and relaxed. The change in the work of separation is the guest's energy on the faces less that in its lowest form at the interface (Rice and Wang's measure), so a positive one strengthens it and a negative one embrittles it. This is ideal brittle parting, with no plasticity, and it matters only as far as the guest gathers there. r²SCAN relaxed 3 of the potential's forms on the faces. The two materials stay joined at the cell's second interface.", "lab_check": "This sort missed its lab check, of the sign of a guest's effect on adhesion. With the guest in the lowest form that counted on either face, r²SCAN (in some cases r²SCAN+rVV10) had the right sign in 12 of 13 cases where it lowers a measured adhesion, and in 6 of 11 where it raises one (3 of 11 before we found values on oxides' faces unsound, and stopped counting them). With the guest kept on the wire's face those were 9 of 13 and 9 of 11. Most of the measurements are loose, and a bare face can be far more reactive than a real one.", "doubts": ["Some of these results are doubtful; see the notes after them."], "with_the_guest_on_the_face_of_the_wire": {"form": "in place of Sc, 0.4 Å beneath the outermost plane of the face of Al3Sc, though open to the vacuum", "r²SCAN": {"site_without_the_guest": {"neighbours": "9 Al at a mean 2.88 Å"}, "guest_to_neighbours_A": {"Al": [2.69, 2.69, 2.69, 2.85, 2.85, 2.85, 2.85, 2.85, 2.85]}, "largest_move_of_the_host_A": 0.08, "guest_Bader_charge_e": 0.95, "change_in_work_function_eV": 0.0, "segregation_energy_eV": -0.25}, "change_in_work_of_separation_eV_per_guest": {"r²SCAN": -0.23, "PBEsol": -0.17, "RPBE": -0.19}}, "with_the_guest_on_the_face_of_the_other_material": {"form": "1.1 Å beyond the outermost plane of the face of TiN, with one Sc site left empty on the other face", "r²SCAN": {"site_without_the_guest": {"neighbours": "9 Al at a mean 2.88 Å"}, "guest_to_neighbours_A": {"N": [1.83, 1.83, 1.83]}, "largest_move_of_the_host_A": 0.28, "guest_Bader_charge_e": 1.89, "change_in_work_function_eV": -2.93}}, "notes_on_the_results": {"doubts": ["The clean Al3Sc parts more easily within itself, so this isn't where the joint would break, and its own atoms may also gain by staying on the other face."]}}, "structure": {"about": "The lowest form at the interface, relaxed in r²SCAN, in Å, from the guest outwards. The interface is normal to z.", "cell": [[8.669, 5.005, 0.0], [-8.669, 5.005, 0.0], [2.89, -1.668, 21.847]], "atoms": "Ti 0.00 0.00 0.00; N 0.00 -1.69 1.32; N 1.46 0.84 1.32; N -1.46 0.84 1.32; Al 0.00 1.66 -2.20; Al -1.43 -0.83 -2.20; Al 1.44 -0.83 -2.20; Al -2.85 0.04 0.18; Al 2.85 0.04 0.18; Al -1.46 2.45 0.18; Al 1.46 2.45 0.18; Al -1.39 -2.49 0.18; Al 1.39 -2.49 0.18; Ti 0.00 1.65 2.61; Ti -1.43 -0.83 2.61; Ti 1.43 -0.83 2.61; N -2.90 -1.67 1.19; N 2.90 -1.67 1.19; N 0.00 3.34 1.19; N 0.00 0.00 3.84; Sc -2.90 1.67 -2.26; Sc 2.90 1.67 -2.26; Sc 0.00 -3.35 -2.26; Ti 2.88 1.66 2.65; Ti -2.88 1.66 2.65; Ti 0.00 -3.33 2.65; N -4.30 0.85 1.32; N 4.30 0.85 1.32; N -1.42 -4.14 1.32; N 2.88 3.30 1.32; N 1.42 -4.15 1.32; N -1.44 2.50 3.86; N 1.44 2.50 3.86; N -2.89 -0.01 3.86; N 2.89 -0.01 3.86; N 1.45 -2.50 3.86; N -1.45 -2.50 3.86; Al -1.44 0.83 -4.62; Al 1.44 0.83 -4.62; Al 0.00 -1.67 -4.62; Al -4.28 2.47 0.20; Al 4.28 2.47 0.19; Al 0.00 -4.94 0.20; Al -1.43 4.16 -2.26; Al -4.32 -0.84 -2.26; Al 1.44 4.16 -2.26; Al -2.88 -3.32 -2.26; Al 4.32 -0.84 -2.26; Ti 4.34 -0.83 2.62; Ti -4.34 -0.83 2.62; Ti 2.89 -3.35 2.62; Ti 1.45 0.83 5.10; Ti -1.44 0.83 5.10; Ti 0.00 -1.67 5.10; Sc 0.00 3.32 -4.60; Sc -2.88 -1.66 -4.60; Sc 2.88 -1.66 -4.60; Sc 5.78 0.00 0.01; Sc -5.78 0.00 0.01; Ti 0.00 3.34 5.10; Ti 2.89 -1.67 5.10; Ti -2.89 -1.67 5.10; N 5.79 -1.71 1.32; N 4.34 2.50 3.85; N 4.33 -2.50 3.85; Al -4.33 0.84 -4.63; Al -2.89 3.33 -4.63; Al 4.33 0.84 -4.63; Al 2.89 3.33 -4.63; Al -1.44 -4.17 -4.63; Al -5.78 1.68 -2.26; Ti 5.78 1.66 2.62; N 0.00 1.67 6.35; N -1.45 -0.84 6.35; N 1.45 -0.84 6.35; Ti -4.34 0.83 5.10; Ti 4.34 0.83 5.10; Ti 1.45 -4.18 5.10; N -5.78 0.00 3.84; N 5.78 0.00 3.84; Sc 0.00 0.00 -7.01; N -2.89 1.67 6.36; N 2.89 1.67 6.36; N 0.00 -3.34 6.36; Ti 0.00 0.00 7.55; Al -1.45 2.50 -6.99; Al -2.89 0.00 -6.99; Al 2.89 0.00 -6.99; Al 1.45 2.50 -6.99; Al -1.44 -2.51 -6.99; Al 1.44 -2.51 -6.99; Ti -7.22 -0.83 2.62; Ti 7.22 -0.83 2.62; N 1.44 4.16 6.35; N -4.33 -0.84 6.35; N 4.33 -0.84 6.35; N -2.89 -3.33 6.35; N 2.89 -3.33 6.35; Ti -5.78 -1.67 5.10; Ti 5.78 -1.67 5.10; Ti -1.45 2.49 7.58; Ti 1.45 2.49 7.58; Ti -2.89 0.00 7.58; Ti 2.89 0.00 7.58; Ti -1.44 -2.51 7.58; Ti 1.44 -2.51 7.58; Al -4.33 2.50 -6.99; Al 4.33 2.50 -6.99; Al 0.00 5.00 -6.99; Al -7.23 0.83 -4.63; Ti 7.22 0.83 5.10; N -1.41 0.81 8.88; N 1.41 0.81 8.88; N 0.00 -1.64 8.88; Ti 4.33 2.49 7.58; Sc 5.78 0.00 -7.01; Sc -5.78 0.00 -7.01; Ti 0.00 -5.00 7.58; Ti 4.34 -2.51 7.58; N 8.67 0.00 3.85; Al 0.00 1.66 -9.36; Al -1.44 -0.83 -9.36; Ti -5.78 0.00 7.55; Ti 5.78 0.00 7.55; Al 1.44 -0.83 -9.36; N 0.00 3.33 9.02; N -2.89 -1.67 9.02; N 2.89 -1.67 9.02; N 7.23 -0.84 6.35; N -4.36 0.81 8.88; N 4.36 0.81 8.88; N 1.48 -4.19 8.88; Sc -2.89 1.67 -9.38; Sc 2.89 1.67 -9.38; Sc 0.00 -3.34 -9.38; Al 0.00 1.61 10.02; Al -1.40 -0.81 10.02; Al 1.40 -0.81 10.02; Al 4.34 -0.83 -9.36; Al -1.45 4.17 -9.36; Al -4.34 -0.83 -9.36; N -5.78 -1.64 8.88; N 5.78 -1.64 8.88; Sc -2.89 1.66 10.21; Sc 2.89 1.66 10.21; Sc 0.00 -3.34 10.21; Al -4.38 -0.81 10.02; Al 4.38 -0.81 10.02; Al 2.89 -3.39 10.02; Al -5.78 1.65 -9.36; Al 5.78 1.65 -9.36; N 7.19 0.81 8.88; Al 5.78 1.61 10.02; Al -7.21 -0.83 -9.36; Al -7.18 -0.81 10.02; Al 7.18 -0.81 10.02"}, "run_times": ["relaxations with the learned potential PET-MAD, which propose the guest's sites, 3 runs (108 to 156 atoms): 79 to 163 s each on 16 vCPUs (AMD EPYC).", "r²SCAN relaxation, 11 runs (108 to 156 atoms): 79 to 659 s each on 8 vCPUs (AMD EPYC, Intel Xeon).", "r²SCAN single point, with a search for lower electronic states, in the DFT code, 2 runs (108 atoms): 355 to 391 s each on 8 vCPUs (AMD EPYC).", "PBEsol stresses of the perfect crystal, for its lattice, in the DFT code (4 atoms): 5 s on 16 vCPUs (AMD EPYC).", "PBEsol single point, with a search for lower electronic states, in the DFT code, 2 runs (108 atoms): 108 to 137 s each on 8 vCPUs (AMD EPYC).", "RPBE stresses of the perfect crystal, for its lattice, in the DFT code (4 atoms): 5 s on 16 vCPUs (AMD EPYC).", "RPBE single point, with a search for lower electronic states, in the DFT code, 2 runs (108 atoms): 166 to 521 s each on 8 vCPUs (AMD EPYC, Intel Xeon).", "r²SCAN single point, with a search for lower electronic states, in the DFT code, 6 runs (156 atoms): 476 to 1,177 s each on 16 vCPUs (AMD EPYC, Intel Xeon).", "PBEsol single point, with a search for lower electronic states, in the DFT code, 3 runs (156 atoms): 384 to 436 s each on 16 vCPUs (AMD EPYC, Intel Xeon).", "PBEsol single point, with a search for lower electronic states, in the DFT code, 2 runs (156 atoms): 19 to 27 s each on one H200.", "RPBE single point, with a search for lower electronic states, in the DFT code, 3 runs (156 atoms): 395 to 505 s each on 16 vCPUs (AMD EPYC, Intel Xeon).", "RPBE single point, with a search for lower electronic states, in the DFT code, 2 runs (156 atoms): 25 to 43 s each on one H200."]}